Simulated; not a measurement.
{"formula": "Tb2Mo3Si4", "space_group": "P2_1/c", "property": "surface energy and work function", "of": {"face": "(0 0 1)", "terminations": ["Mo, with Tb at 0.40 Å beneath it as cut", "Tb, with 2 Si at 0.42 Å beneath it as cut"]}, "method": {"name": "r²SCAN on a slab", "program": "our DFT code", "known_error": "In our r²SCAN tests, work functions were 0.2 eV too low on average and up to 0.7 (37 faces of 16 crystals), and five elements' mean surface energies within 21% of measurement; compounds' are untested."}, "notes": ["The surface stress is rough: in our test on one face of a metal, it went from 0.8 to 1.9 N/m with the mesh and the thickness.", "The slab's two sides differ, so its energy and stress are their means, and any pair of numbers is in the order of the terminations.", "The slab is bare and stoichiometric. A learned potential (PET-OMat) chose its cut and starting positions, from which r²SCAN relaxed it, with its middle held. A reconstruction may have been missed, and no other thickness was tried.", "The remaining notes are on the crystal's structure and ground state.", "Tb is calculated as trivalent, with its 4f electrons held in the core, so their moment and levels are left out. Its PAW file is pslibrary's, regenerated with an added f projector that was set by agreement with VASP."], "values": {"mean_surface_energy_J_per_m2": 2.19, "work_function_eV": [3.48, 3.39], "mean_tensile_surface_stress_averaged_over_directions_N_per_m": 2.2, "outer_atoms_move_out_from_slab_middle_A": [{"Mo": -0.3}, {"Tb": 0.01}]}, "structure": {"cell": {"a": 6.855, "b": 6.917, "c": 6.747, "beta": 108.9}, "sites": [["Tb", "4e", 0.3091, 0.1695, 0.4376], ["Mo", "2a", 0, 0, 0], ["Mo", "4e", 0.2491, 0.6625, 0.2512], ["Si", "4e", 0.0057, 0.6313, 0.8726], ["Si", "4e", 0.4093, 0.5457, 0.6304]], "relaxed_in": "r²SCAN", "starting_structure": "a calculated one from the Materials Project", "slab": {"atoms": 36, "thickness_A": 12.8, "surface_cell": {"a": 6.86, "b": 6.92, "gamma": 90.0}}}, "ground_state": {"method": "r²SCAN", "program": "our DFT code", "energy_above_hull_meV_per_atom": 0, "magnetic_order_without_4f_moments": "none"}, "notes_on_the_results": {"notes": ["The cut breaks 14.8 Mo–Si (2.57 to 2.70 Å), 12.7 Tb–Mo (3.24 to 3.29 Å), 12.7 Tb–Si (2.86 to 3.05 Å), 6.3 Tb–Tb (3.41 to 3.55 Å), 4.2 Mo–Mo (2.98 to 3.06 Å) and 4.2 Si–Si (2.52 to 2.54 Å) bonds per nm², for the two new faces together.", "Another cut of this face gives 2.17 J/m²."]}, "run_times": {"this_property": ["The learned potential PET-OMat, first guess at the structure, which DFT may not use (18 atoms): 11 s on 4 vCPUs (Intel Xeon).", "The learned potential PET-OMat, screening and relaxations of candidate slabs, 3 runs (at most 112 atoms): from 45 s (1 face) to 3.8 min (15 faces) on 16 vCPUs, summing to 5.5 min.", "Our DFT code, r²SCAN relaxation in a fixed cell, 4 runs (cell with vacuum, 6 steps): from 47 s (36 atoms, 36 k-points) to 2.2 min (72 atoms, 18 k-points) on 16 vCPUs (AMD EPYC), summing to 6.1 min.", "Our DFT code, r²SCAN single point, 8 runs: from 31 s (18 atoms, 720 k-points) to 2.3 min (36 atoms, 64 k-points, cell with vacuum) on 16 vCPUs, summing to 8.8 min.", "Together these used 5.5 vCPU-hours.", "These runs were for 4 cuts of its faces together."]}}